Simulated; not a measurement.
{"formula": "AgMg3Cl8", "space_group": "C2/m", "property": "one free layer's structure and bands, and the energy to peel it off the crystal", "method": {"name": "r²SCAN+rVV10, with HSE06 for the gap that is marked so", "program": "dft", "known_error": "Layers with moments or a Hubbard U are all but untested against measurement, and in our tests of r²SCAN+rVV10 on others its exfoliation energies lay within the wide scatter of measurements for three crystals and 35% under the one measurement for a fourth, the gaps of 11 monolayers were on average a fifth narrower than tunnelling spectra give on a substrate (which itself narrows them), and the ionisation energies of three dichalcogenides were within 0.15 eV of the usual values on a substrate, so that with the narrow gaps their affinities came out 0.4 to 0.6 eV too large, while wide-gap BN's ionisation energy was 1.5 eV too small. Those tests were all without HSE06."}, "notes": ["The gap is called direct or indirect in the zone of the layer's magnetic cell.", "Here k is in the reciprocal vectors of the layer's cell.", "The layer's values leave out spin–orbit coupling.", "The free layer keeps the order of spins that it has within the crystal, and no other was tried.", "The shortest contact between the crystal's layers is Cl–Cl.", "The layer was relaxed with about 14 Å of vacuum between its images, keeping its symmetry, and wasn't tested for distortions or unstable vibrations. Its cell is converged to about 0.3% by its stress, with any steps made between relaxations in fixed cells.", "The space group and the ground state are the bulk crystal's, as are the sizes of the errors in the later notes, though their warnings about the method hold for the layer too.", "The remaining notes are on the crystal's structure and ground state.", "Without a U, the gap in r²SCAN+rVV10 of a compound with moments on an open d shell can be several times too narrow.", "r²SCAN+rVV10 can choose the wrong magnetic order, or give one to a crystal that really has none."], "caution": "Some of these results are doubtful; see the notes after them.", "structure": {"free_layer": {"layer_group_in_its_standard_setting": "c2/m11", "cell": {"a": 7.387, "b": 12.563, "gamma": 91.87}, "columns": ["element", "x", "y", "height_Å", "moment_within_its_sphere_μB"], "atoms": [["Ag", 0.0, 0.0, 0.0, 0.38], ["Ag", 0.5, 0.5, 0.0, -0.38], ["Mg", 0.0, 0.5, 0.0, 0.0], ["Mg", 0.25, 0.25, 0.0, 0.0], ["Mg", 0.25, 0.75, 0.0, 0.0], ["Mg", 0.5, 0.0, 0.0, 0.0], ["Mg", 0.75, 0.25, 0.0, 0.0], ["Mg", 0.75, 0.75, 0.0, 0.0], ["Cl", 0.2801, 0.9067, -1.448, 0.0], ["Cl", 0.7801, 0.4067, -1.448, 0.0], ["Cl", 0.0009, 0.1656, -1.373, 0.12], ["Cl", 0.2521, 0.4168, -1.373, -0.12], ["Cl", 0.5009, 0.6656, -1.373, -0.12], ["Cl", 0.7521, 0.9168, -1.373, 0.12], ["Cl", 0.4955, 0.1682, -1.368, 0.0], ["Cl", 0.9955, 0.6682, -1.368, 0.0], ["Cl", 0.0045, 0.3318, 1.368, 0.0], ["Cl", 0.5045, 0.8318, 1.368, 0.0], ["Cl", 0.2479, 0.0832, 1.373, 0.12], ["Cl", 0.4991, 0.3344, 1.373, -0.12], ["Cl", 0.7479, 0.5832, 1.373, -0.12], ["Cl", 0.9991, 0.8344, 1.373, 0.12], ["Cl", 0.2199, 0.5933, 1.448, 0.0], ["Cl", 0.7199, 0.0933, 1.448, 0.0]], "relaxed_in": "r²SCAN+rVV10"}, "bulk_crystal": {"cell": {"a": 12.928, "b": 7.194, "c": 7.126, "beta": 125.44}, "sites": [["Ag", "2a", 0, 0, 0], ["Mg", "2b", 0, 0.5, 0], ["Mg", "4e", 0.25, 0.25, 0], ["Cl", "4i", 0.2662, 0, 0.2484], ["Cl", "4i", 0.261, 0, 0.7645], ["Cl", "8j", 0.0074, 0.2482, 0.7649]], "relaxed_in": "r²SCAN+rVV10", "starting_structure": "a calculated one from the Alexandria database"}}, "values": {"exfoliation_energy_meV_per_Å2": 11.9, "exfoliation_energy_meV_per_atom": 46, "layer_band_gap_eV": 0.51, "layer_gap_is_direct": null, "layer_least_direct_gap_eV": 0.54, "layer_least_direct_gap_at": "a point near k = (0.12, 0.21)", "layer_band_gap_hse06_eV": 1.45, "layer_ionisation_energy_eV": 7.49, "layer_electron_affinity_eV": 6.99, "layer_magnetic_order": "antiferromagnetic", "layer_thickness_between_outermost_nuclei_Å": 2.9, "layer_strain_when_freed_percent": {"least": -0.2, "greatest": -0.1}, "layer_spacing_in_the_crystal_Å": 5.81, "shortest_contact_between_layers_Å": 3.64}, "ground_state": {"method": "r²SCAN+rVV10", "program": "dft", "energy_above_hull_meV_per_atom": 18, "magnetic_order": "antiferromagnetic"}, "notes_on_the_results": {"notes": ["The layer's gap comes out indirect, with its valence top at Γ and its conduction bottom at a point near k = (0.17, 0.34), but by under 0.1 eV, too little for the method to settle.", "In HSE06, by the DFT code, at the same positions and without spin–orbit coupling, the layer's gap is 1.45 eV. The crystal's gap in HSE06 is 1.37 eV.", "The cell given is the layer's magnetic one, with 2 times the area of its chemical cell.", "The remaining notes are on the crystal's structure and ground state.", "Against the structure on which the magnetic orders were first compared, the lowest one's relaxation strains the crystal by up to 2.2% and shifts atoms by up to 0.12 Å."]}, "run_times": {"this_property": ["r²SCAN+rVV10 single point, 11 runs (24 atoms, spin-polarised): from 16 s (15 k-points, cell with vacuum) to 50 s (105 k-points) on 16 vCPUs, summing to 4.8 min.", "r²SCAN+rVV10 relaxation in a fixed cell, 5 runs (24 atoms, 15 k-points, spin-polarised, cell with vacuum): from 21 s (3 steps) to 32 s (5 steps) on 16 vCPUs (AMD EPYC), summing to 2.2 min.", "r²SCAN+rVV10 single point with band energies, 2 runs (24 atoms, 15 k-points, spin-polarised, cell with vacuum): 1.7 min (bands at 135 k-points) and 2.0 min (bands at 81 k-points) on 16 vCPUs (AMD EPYC).", "HSE06 single point with band energies, 2 runs (24 atoms, bands at 7 k-points, spin-polarised): 50 s (18 k-points) and 1.7 min (4 k-points, cell with vacuum) on 32 vCPUs (AMD EPYC).", "Together these used 4.2 vCPU-hours."]}}